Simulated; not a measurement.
{"formula": "K2GeCl4F2", "space_group": "C2/m", "property": "spin–orbit splittings at the band edges", "method": {"name": "r²SCAN with spin–orbit coupling", "program": "dft", "known_error": "In our tests on 11 semiconductors with no atom heavier than tellurium, r²SCAN's split-off energies were typically 5% under the measured ones (in Carrier and Wei, arXiv:cond-mat/0403409), while its gaps are usually too narrow, and its spin splittings have had only one test against measurement (Sakano et al., arXiv:1205.3005)."}, "notes": ["The bands, and so the gap, were made self-consistent with spin–orbit coupling, with no atom moved.", "The crystal has an inversion, which with time reversal keeps every level twofold, so no band's spins are split.", "The remaining notes are on the crystal's structure and ground state.", "The gap of a halide in r²SCAN is typically 25 to 35% too narrow, by our tests."], "values": {"r²SCAN_gap_without_the_coupling_eV": 3.63, "r²SCAN_gap_with_the_coupling_eV": 3.63, "valence_top_at": "Γ", "conduction_bottom_at": "Γ", "valence_spin_splitting_meV": 0, "valence_spin_splitting_coefficient_α_eV_Å": 0, "conduction_spin_splitting_meV": 0, "conduction_spin_splitting_coefficient_α_eV_Å": 0}, "structure": {"cell": {"a": 11.123, "b": 6.87, "c": 6.834, "beta": 126.86}, "sites": [["K", "4i", 0.25, 0, 0.7931], ["Ge", "2a", 0, 0, 0], ["Cl", "8j", 0.0304, 0.237, 0.265], ["F", "4i", 0.1986, 0, 0.1437]], "relaxed_in": "r²SCAN", "starting_structure": "a calculated one, made by putting other elements into a structure from the Materials Project or the Crystallography Open Database and relaxing it with the learned potential PET-OMat"}, "ground_state": {"method": "r²SCAN", "program": "dft", "energy_above_hull_meV_per_atom": 25, "magnetic_order": "none"}, "notes_on_the_results": {"notes": ["Without the coupling, neither edge is a threefold level that lies clear of the other bands, so no split-off energy is given."]}, "run_times": {"this_property": ["r²SCAN+SOC single point with band energies (9 atoms, 48 k-points, with a search for the band edges over many further k-points): 23 s on 16 vCPUs (Intel Xeon)."]}}